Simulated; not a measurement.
{"formula": "VOI", "space_group": "Pmmn", "property": "orbital make-up of the electronic states", "method": {"name": "r²SCAN+U+rVV10 (U = 1 eV on V), with Löwdin's projections of the states", "program": "our DFT code", "known_error": "In our tests on eleven compounds of Cr to Ni, VASP's U, which acts on other orbitals than our DFT code's, gave the d states 1 to 9 points more of the valence edge, in one made the lowest empty state another band's, and moved the d states' centre up by up to 0.4 eV and the anion's p down by up to 0.6 in the five where those were compared, while another choice of orbitals often changes a share by 10 to 60% of itself."}, "notes": ["Our DFT code projects the states on free atoms' orbitals, made orthogonal by Löwdin's method, and our own script averages over energy, so counts and shares are approximate.", "A shell's centre is the mean energy of the middle 80% of its filled states, over all its element's atoms, and its marks are the means around their 10% and 90% points. Its count includes its share of the bonds, so a formally empty shell has one too.", "What a shell has below the lowest energy that is counted, as in the 2s bands of N, O and F, is left out, so its count can be short.", "Energies are from the valence-band top, and states are counted down to −12 eV. A shell may have gaps between its marks, so its centre is a mean and needn't be a level. Weight in a distant band can pull a mark far out, and the centre too.", "The U lowers the filled states of the shell that it acts on and raises the empty ones, so these figures depend on its size.", "The shares of the highest filled and the lowest empty state are means over any states that are degenerate with them. Those within 0.3 eV can differ, since a flatter band nearby can outweigh that state.", "The rest of the states lies in shells that aren't named, such as most elements' outer s, or in no orbital, as between the atoms. Most metals' empty p shells aren't projected on, so their neighbours' counts and shares take in part of that weight.", "These states are calculated without spin–orbit coupling, which would split I 5p.", "The remaining notes are on the crystal's structure and ground state.", "In our tests on oxides, the gap in r²SCAN with a U missed measured ones by 0.5 eV on average, and was about as often too wide as too narrow.", "r²SCAN+U+rVV10 can choose the wrong magnetic order, or give one to a crystal that really has none."], "caution": "The crystal's structure or ground state is in some doubt; see the notes after the results.", "values": {"filled_shells": {"V 3d": {"electrons_per_atom": 3.2, "centre_eV": -2.61, "lower_mark_eV": -5.8, "upper_mark_eV": -0.7}, "O 2p": {"electrons_per_atom": 5.0, "centre_eV": -4.96, "lower_mark_eV": -6.5, "upper_mark_eV": -2.6}, "I 5p": {"electrons_per_atom": 5.3, "centre_eV": -2.62, "lower_mark_eV": -4.5, "upper_mark_eV": -1.0}}, "shares_within_0.3_eV_of_the_valence_band_top_percent": {"I 5p": 69, "V 3d": 26, "O 2p": 4, "the rest": 1}, "shares_within_0.3_eV_of_the_conduction_band_bottom_percent": {"V 3d": 87, "O 2p": 6, "I 5p": 4, "the rest": 3}, "shares_of_the_highest_filled_state_percent": {"I 5p": 76, "V 3d": 20, "O 2p": 3, "the rest": 1}, "shares_of_the_lowest_empty_state_percent": {"V 3d": 92, "O 2p": 5, "I 5p": 1, "the rest": 3}}, "structure": {"origin_choice": 2, "cell": {"a": 3.594, "b": 3.81, "c": 9.055}, "sites": [["V", "2a", 0.25, 0.25, 0.0931], ["O", "2b", 0.25, 0.75, 0.0355], ["I", "2b", 0.25, 0.75, 0.6797]], "relaxed_in": "r²SCAN+U+rVV10 (U = 1 eV on V)", "starting_structure": "a calculated one from the Open Quantum Materials Database"}, "ground_state": {"method": "r²SCAN+U+rVV10", "program": "our DFT code", "energy_above_hull_meV_per_atom": 72, "magnetic_order": "antiferromagnetic"}, "notes_on_the_results": {"notes": ["The remaining notes are on the crystal's structure and ground state.", "The electrons with a U may settle in several states, and this is the lowest that a search found in this cell."]}, "run_times": {"this_property": ["Our DFT code, r²SCAN+U+rVV10 single point with density of states (12 atoms, 128 k-points, 768-point k-mesh for the density of states, spin-polarised): 44 s on 16 vCPUs (Intel Xeon)."]}}